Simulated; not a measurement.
{"material": "amorphous Al₀.₆Dy₀.₄O₁.₅ on GaN", "family": "amorphous insulators on GaN and silicon carbide", "design": {"channel": "GaN", "host": "Al", "guest": "Dy", "share": 0.4, "nitrogen": 0}, "what": "one periodic stack of amorphous Al₀.₆Dy₀.₄O₁.₅ and GaN(0001), with two interfaces", "formula": "Al29Dy19Ga120H18N120O81", "method": "Quenched from the melt with the learned potential PET-MAD, and partly relaxed in r²SCAN (our DFT code) with the channel's inner planes held. The barriers use this stack's line-up, HSE06 edges for the channel, and dielectric-dependent PBE0 edges for the vibrating glass. The channel is two mirrored halves, whose backs are capped with hydrogen and face each other across a gap.", "check_against_measurements": {"summary": "Barriers for holes were compared with 18 photoemission values from three groups, mostly of simple oxides on GaN. A change of insulator within one group's values was 0.63 eV off, against 1.03 eV for predicting no change, but among the metal oxides alone it was hardly better than predicting no change. Barriers for electrons failed the same check (1.6 eV off, no better than no change), and oxynitrides, the interface's own dipole and the other properties are unchecked.", "properties": {"barrier for holes": {"bar": "missed, with an error in a change of 0.63 eV, where 0.5 was allowed and predicting no change gives 1.03", "least_change_taken_as_resolved": "0.65 eV"}}, "failed": {"barrier for electrons": "an error in a change of 1.63 eV, against a bar of 0.50 and 1.60 for predicting no change"}}, "known_limit": "Against 12 measured cases on GaN and SiC, ten of this method's conduction edges were within about 0.8 eV, as often high as low. MgO's was about 3 eV too low, and that of an oxide of Al and Ti 1.5 eV too high. So a change in the barrier for electrons between insulators was no better than predicting none. Where our DFT code holds a lanthanide's 4f shell in the core, it uses pslibrary's PAW files with an added f projector. That projector was set by agreement with VASP, so a repeat in VASP isn't wholly independent.", "caveats": ["The learned potential treated Dy as Y. DFT has Dy with its 4f shell in the core, so the edges leave out any 4f levels.", "By our own rule, a cell is partly crystallised if its cations' strongest Bragg peak is over half a perfect crystal's. Glassy ones have 0.15 to 0.4 of it, and some lie between.", "The hybrid's gaps of these glasses can miss those of real films by about 2 eV either way. Silica's is 9.9 eV against a measured 8.9 (Afanas'ev and Stesmans, 2000), and MgO's barriers on GaN are 2.3 eV for holes and 0.1 for electrons, against a measured 1.2 and 2.8 (Supardan and colleagues, 2019)."], "against_photoemission": "This very pair wasn't compared. In the check's Al₂O₃ on GaN, the insulator's conduction edge over the channel's valence edge is 0.13 eV above the median of 3 series of measurements (whose values span 0.8 eV), and the barrier for holes is within 0.1 eV of the median of 2 series of measurements (whose values span 0.8 eV). In the check's Al₀.₆₄Ti₀.₃₆O₁.₆₈ on GaN, the insulator's conduction edge over the channel's valence edge is 1.55 eV above one group's measured value, and the barrier for holes is 0.66 eV above one group's measured value. This design may miss by another amount.", "quench_ps": 13.8, "partly_crystallised": false, "strongest_bragg_peak_of_the_cations": 0.169, "barriers_ev": {"electrons": 2.148, "holes": 1.224}, "r2scan_gap_at_one_k_point_ev": 2.314, "largest_force_left_ev_angstrom": 0.091, "structure_from_learned_potential": {"lattice_angstrom": [[9.567, 5.524, 0.0], [-9.567, 5.524, 0.0], [0.0, 0.0, 46.442]], "sites_fractional": [["Ga", 0.0018, 0.5047, 0.6049], ["Ga", 0.1701, 0.8377, 0.6063], ["Ga", 0.0006, 0.9973, 0.5999], ["Ga", 0.1645, 0.3324, 0.6041], ["Ga", 0.3349, 0.6693, 0.6001], ["Ga", 0.3346, 0.1719, 0.6064], ["Ga", 0.5006, 0.5054, 0.6061], ["Ga", 0.6693, 0.8378, 0.6052], ["Ga", 0.4975, 0.0037, 0.6059], ["Ga", 0.6688, 0.3367, 0.603], ["Ga", 0.8348, 0.6676, 0.6035], ["Ga", 0.8336, 0.1671, 0.6014], ["N", 0.1666, 0.6704, 0.5903], ["N", 0.3332, 0.0053, 0.5912], ["N", 0.1689, 0.169, 0.59], ["N", 0.3322, 0.4974, 0.5902], ["N", 0.5046, 0.8408, 0.5905], ["N", 0.5012, 0.3388, 0.5918], ["N", 0.667, 0.6692, 0.5912], ["N", 0.8317, 0.9993, 0.5888], ["N", 0.6656, 0.1674, 0.5903], ["N", 0.8357, 0.5026, 0.5897], ["N", 0.0028, 0.8305, 0.5899], ["N", 0.0013, 0.3378, 0.5905], ["Ga", 0.1657, 0.6674, 0.5483], ["Ga", 0.3331, 0.0007, 0.5491], ["Ga", 0.1683, 0.1677, 0.5481], ["Ga", 0.3334, 0.4987, 0.5481], ["Ga", 0.5019, 0.8358, 0.5483], ["Ga", 0.4996, 0.334, 0.549], ["Ga", 0.6664, 0.6668, 0.5487], ["Ga", 0.8322, 0.9992, 0.5473], ["Ga", 0.6657, 0.1662, 0.5482], ["Ga", 0.834, 0.5003, 0.548], ["Ga", 0.0009, 0.832, 0.548], ["Ga", 0.0008, 0.3348, 0.5482], ["N", 0.0, 0.5, 0.5344], ["N", 0.1667, 0.8333, 0.5344], ["N", 0.0, 0.0, 0.5344], ["N", 0.1667, 0.3333, 0.5344], ["N", 0.3333, 0.6667, 0.5344], ["N", 0.3333, 0.1667, 0.5344], ["N", 0.5, 0.5, 0.5344], ["N", 0.6667, 0.8333, 0.5344], ["N", 0.5, 0.0, 0.5344], ["N", 0.6667, 0.3333, 0.5344], ["N", 0.8333, 0.6667, 0.5344], ["N", 0.8333, 0.1667, 0.5344], ["Ga", 0.0, 0.5, 0.4923], ["Ga", 0.1667, 0.8333, 0.4923], ["Ga", 0.0, 0.0, 0.4923], ["Ga", 0.1667, 0.3333, 0.4923], ["Ga", 0.3333, 0.6667, 0.4923], ["Ga", 0.3333, 0.1667, 0.4923], ["Ga", 0.5, 0.5, 0.4923], ["Ga", 0.6667, 0.8333, 0.4923], ["Ga", 0.5, 0.0, 0.4923], ["Ga", 0.6667, 0.3333, 0.4923], ["Ga", 0.8333, 0.6667, 0.4923], ["Ga", 0.8333, 0.1667, 0.4923], ["N", 0.1667, 0.6667, 0.4785], ["N", 0.3333, 1.0, 0.4785], ["N", 0.1667, 0.1667, 0.4785], ["N", 0.3333, 0.5, 0.4785], ["N", 0.5, 0.8333, 0.4785], ["N", 0.5, 0.3333, 0.4785], ["N", 0.6667, 0.6667, 0.4785], ["N", 0.8333, 1.0, 0.4785], ["N", 0.6667, 0.1667, 0.4785], ["N", 0.8333, 0.5, 0.4785], ["N", 0.0, 0.8333, 0.4785], ["N", 1.0, 0.3333, 0.4785], ["Ga", 0.1667, 0.6667, 0.4364], ["Ga", 0.3333, 1.0, 0.4364], ["Ga", 0.1667, 0.1667, 0.4364], ["Ga", 0.3333, 0.5, 0.4364], ["Ga", 0.5, 0.8333, 0.4364], ["Ga", 0.5, 0.3333, 0.4364], ["Ga", 0.6667, 0.6667, 0.4364], ["Ga", 0.8333, 1.0, 0.4364], ["Ga", 0.6667, 0.1667, 0.4364], ["Ga", 0.8333, 0.5, 0.4364], ["Ga", 0.0, 0.8333, 0.4364], ["Ga", 1.0, 0.3333, 0.4364], ["N", 0.0, 0.5, 0.4226], ["N", 0.1667, 0.8333, 0.4226], ["N", 0.0, 0.0, 0.4226], ["N", 0.1667, 0.3333, 0.4226], ["N", 0.3333, 0.6667, 0.4226], ["N", 0.3333, 0.1667, 0.4226], ["N", 0.5, 0.5, 0.4226], ["N", 0.6667, 0.8333, 0.4226], ["N", 0.5, 0.0, 0.4226], ["N", 0.6667, 0.3333, 0.4226], ["N", 0.8333, 0.6667, 0.4226], ["N", 0.8333, 0.1667, 0.4226], ["Ga", 0.0, 0.5, 0.3805], ["Ga", 0.1667, 0.8333, 0.3805], ["Ga", 0.0, 0.0, 0.3805], ["Ga", 0.1667, 0.3333, 0.3805], ["Ga", 0.3333, 0.6667, 0.3805], ["Ga", 0.3333, 0.1667, 0.3805], ["Ga", 0.5, 0.5, 0.3805], ["Ga", 0.6667, 0.8333, 0.3805], ["Ga", 0.5, 0.0, 0.3805], ["Ga", 0.6667, 0.3333, 0.3805], ["Ga", 0.8333, 0.6667, 0.3805], ["Ga", 0.8333, 0.1667, 0.3805], ["N", 0.1667, 0.6667, 0.3667], ["N", 0.3333, 1.0, 0.3667], ["N", 0.1667, 0.1667, 0.3667], ["N", 0.3333, 0.5, 0.3667], ["N", 0.5, 0.8333, 0.3667], ["N", 0.5, 0.3333, 0.3667], ["N", 0.6667, 0.6667, 0.3667], ["N", 0.8333, 1.0, 0.3667], ["N", 0.6667, 0.1667, 0.3667], ["N", 0.8333, 0.5, 0.3667], ["N", 0.0, 0.8333, 0.3667], ["N", 1.0, 0.3333, 0.3667], ["H", 0.3333, 1.0, 0.3447], ["H", 0.1667, 0.1667, 0.3447], ["H", 0.3333, 0.5, 0.3447], ["H", 0.5, 0.8333, 0.3447], ["H", 0.6667, 0.6667, 0.3447], ["H", 0.6667, 0.1667, 0.3447], ["H", 0.8333, 0.5, 0.3447], ["H", 0.0, 0.8333, 0.3447], ["H", 1.0, 0.3333, 0.3447], ["Ga", 0.9968, 0.4987, 0.0021], ["Ga", 0.1622, 0.8276, 0.9978], ["Ga", 0.9996, 0.997, 0.0002], ["Ga", 0.161, 0.3311, 0.0016], ["Ga", 0.3294, 0.6664, 0.001], ["Ga", 0.329, 0.1655, 0.0027], ["Ga", 0.4984, 0.498, 0.0025], ["Ga", 0.6723, 0.8351, 0.9988], ["Ga", 0.4995, 0.0062, 0.9948], ["Ga", 0.6653, 0.3327, 0.0022], ["Ga", 0.8319, 0.6682, 0.0002], ["Ga", 0.8334, 0.1686, 0.0006], ["N", 0.1635, 0.6652, 0.0144], ["N", 0.3304, 0.996, 0.0118], ["N", 0.1628, 0.1649, 0.0151], ["N", 0.3304, 0.4988, 0.0142], ["N", 0.5019, 0.8377, 0.0109], ["N", 0.4981, 0.3309, 0.0153], ["N", 0.6655, 0.6669, 0.0143], ["N", 0.8346, 0.001, 0.0136], ["N", 0.6629, 0.1645, 0.0135], ["N", 0.8316, 0.501, 0.0144], ["N", 0.0001, 0.8312, 0.0139], ["N", 0.9977, 0.3348, 0.0153], ["Ga", 0.1663, 0.667, 0.0562], ["Ga", 0.3334, 0.9984, 0.0549], ["Ga", 0.1657, 0.1661, 0.0566], ["Ga", 0.3327, 0.4998, 0.0563], ["Ga", 0.5012, 0.8352, 0.0545], ["Ga", 0.4999, 0.333, 0.0569], ["Ga", 0.6672, 0.6675, 0.0561], ["Ga", 0.8338, 0.0001, 0.0557], ["Ga", 0.6655, 0.1654, 0.0556], ["Ga", 0.8333, 0.5006, 0.0564], ["Ga", 0.0007, 0.8332, 0.0557], ["Ga", 0.9996, 0.3334, 0.0567], ["N", 0.0, 0.5, 0.0697], ["N", 0.1667, 0.8333, 0.0697], ["N", 0.0, 0.0, 0.0697], ["N", 0.1667, 0.3333, 0.0697], ["N", 0.3333, 0.6667, 0.0697], ["N", 0.3333, 0.1667, 0.0697], ["N", 0.5, 0.5, 0.0697], ["N", 0.6667, 0.8333, 0.0697], ["N", 0.5, 0.0, 0.0697], ["N", 0.6667, 0.3333, 0.0697], ["N", 0.8333, 0.6667, 0.0697], ["N", 0.8333, 0.1667, 0.0697], ["Ga", 0.0, 0.5, 0.1118], ["Ga", 0.1667, 0.8333, 0.1118], ["Ga", 0.0, 0.0, 0.1118], ["Ga", 0.1667, 0.3333, 0.1118], ["Ga", 0.3333, 0.6667, 0.1118], ["Ga", 0.3333, 0.1667, 0.1118], ["Ga", 0.5, 0.5, 0.1118], ["Ga", 0.6667, 0.8333, 0.1118], ["Ga", 0.5, 0.0, 0.1118], ["Ga", 0.6667, 0.3333, 0.1118], ["Ga", 0.8333, 0.6667, 0.1118], ["Ga", 0.8333, 0.1667, 0.1118], ["N", 0.1667, 0.6667, 0.1256], ["N", 0.3333, 1.0, 0.1256], ["N", 0.1667, 0.1667, 0.1256], ["N", 0.3333, 0.5, 0.1256], ["N", 0.5, 0.8333, 0.1256], ["N", 0.5, 0.3333, 0.1256], ["N", 0.6667, 0.6667, 0.1256], ["N", 0.8333, 1.0, 0.1256], ["N", 0.6667, 0.1667, 0.1256], ["N", 0.8333, 0.5, 0.1256], ["N", 0.0, 0.8333, 0.1256], ["N", 1.0, 0.3333, 0.1256], ["Ga", 0.1667, 0.6667, 0.1678], ["Ga", 0.3333, 1.0, 0.1678], ["Ga", 0.1667, 0.1667, 0.1678], ["Ga", 0.3333, 0.5, 0.1678], ["Ga", 0.5, 0.8333, 0.1678], ["Ga", 0.5, 0.3333, 0.1678], ["Ga", 0.6667, 0.6667, 0.1678], ["Ga", 0.8333, 1.0, 0.1678], ["Ga", 0.6667, 0.1667, 0.1678], ["Ga", 0.8333, 0.5, 0.1678], ["Ga", 0.0, 0.8333, 0.1678], ["Ga", 1.0, 0.3333, 0.1678], ["N", 0.0, 0.5, 0.1816], ["N", 0.1667, 0.8333, 0.1816], ["N", 0.0, 0.0, 0.1816], ["N", 0.1667, 0.3333, 0.1816], ["N", 0.3333, 0.6667, 0.1816], ["N", 0.3333, 0.1667, 0.1816], ["N", 0.5, 0.5, 0.1816], ["N", 0.6667, 0.8333, 0.1816], ["N", 0.5, 0.0, 0.1816], ["N", 0.6667, 0.3333, 0.1816], ["N", 0.8333, 0.6667, 0.1816], ["N", 0.8333, 0.1667, 0.1816], ["Ga", 0.0, 0.5, 0.2237], ["Ga", 0.1667, 0.8333, 0.2237], ["Ga", 0.0, 0.0, 0.2237], ["Ga", 0.1667, 0.3333, 0.2237], ["Ga", 0.3333, 0.6667, 0.2237], ["Ga", 0.3333, 0.1667, 0.2237], ["Ga", 0.5, 0.5, 0.2237], ["Ga", 0.6667, 0.8333, 0.2237], ["Ga", 0.5, 0.0, 0.2237], ["Ga", 0.6667, 0.3333, 0.2237], ["Ga", 0.8333, 0.6667, 0.2237], ["Ga", 0.8333, 0.1667, 0.2237], ["N", 0.1667, 0.6667, 0.2375], ["N", 0.3333, 1.0, 0.2375], ["N", 0.1667, 0.1667, 0.2375], ["N", 0.3333, 0.5, 0.2375], ["N", 0.5, 0.8333, 0.2375], ["N", 0.5, 0.3333, 0.2375], ["N", 0.6667, 0.6667, 0.2375], ["N", 0.8333, 1.0, 0.2375], ["N", 0.6667, 0.1667, 0.2375], ["N", 0.8333, 0.5, 0.2375], ["N", 0.0, 0.8333, 0.2375], ["N", 1.0, 0.3333, 0.2375], ["H", 0.3333, 1.0, 0.2594], ["H", 0.1667, 0.1667, 0.2594], ["H", 0.3333, 0.5, 0.2594], ["H", 0.5, 0.8333, 0.2594], ["H", 0.6667, 0.6667, 0.2594], ["H", 0.6667, 0.1667, 0.2594], ["H", 0.8333, 0.5, 0.2594], ["H", 0.0, 0.8333, 0.2594], ["H", 1.0, 0.3333, 0.2594], ["O", 0.7373, 0.9087, 0.8037], ["Dy", 0.2051, 0.6768, 0.6696], ["Al", 0.8377, 0.5079, 0.6577], ["O", 0.6597, 0.8165, 0.6461], ["Al", 0.9857, 0.1381, 0.6535], ["Al", 0.1564, 0.161, 0.9488], ["O", 0.3472, 0.6716, 0.6389], ["O", 0.422, 0.6968, 0.6917], ["O", 0.4076, 0.2891, 0.8217], ["Al", 0.9881, 0.3193, 0.9413], ["Dy", 0.1027, 0.3982, 0.8251], ["O", 0.2317, 0.8346, 0.8476], ["O", 0.9606, 0.6723, 0.8631], ["O", 0.8437, 0.1529, 0.6412], ["O", 0.5164, 0.042, 0.9552], ["O", 0.5475, 0.8317, 0.8461], ["O", 0.83, 0.4919, 0.9106], ["O", 0.8201, 0.8507, 0.8482], ["O", 0.4955, 0.4863, 0.9627], ["Al", 0.1582, 0.6221, 0.9413], ["Al", 0.4729, 0.1042, 0.9225], ["O", 0.8227, 0.779, 0.7693], ["Dy", 0.6955, 0.1787, 0.6668], ["Al", 0.0755, 0.728, 0.7202], ["O", 0.1589, 0.7848, 0.9591], ["O", 0.8471, 0.4866, 0.7888], ["O", 0.9603, 0.0598, 0.6873], ["Dy", 0.3968, 0.8593, 0.8798], ["Dy", 0.5853, 0.6739, 0.8745], ["O", 0.8116, 0.112, 0.856], ["Dy", 0.2634, 0.4213, 0.7598], ["O", 0.3931, 0.8255, 0.7724], ["O", 0.7194, 0.4224, 0.8397], ["O", 0.1653, 0.3428, 0.8667], ["Al", 0.5698, 0.4382, 0.8307], ["O", 0.0402, 0.7135, 0.7574], ["Al", 0.7286, 0.9487, 0.8408], ["O", 0.1139, 0.2866, 0.9632], ["O", 0.6966, 0.8292, 0.9592], ["O", 0.9792, 0.4902, 0.9601], ["Al", 0.0202, 0.3892, 0.7163], ["O", 0.9807, 0.9886, 0.6387], ["Dy", 0.9033, 0.0918, 0.7801], ["Dy", 0.4819, 0.7204, 0.7993], ["Al", 0.4935, 0.3389, 0.9491], ["O", 0.0836, 0.6111, 0.8178], ["O", 0.128, 0.4664, 0.9221], ["Al", 0.8687, 0.6548, 0.8956], ["O", 0.5854, 0.0919, 0.8969], ["O", 0.1934, 0.9988, 0.8013], ["O", 0.254, 0.16, 0.7047], ["O", 0.448, 0.4448, 0.717], ["O", 0.1738, 0.199, 0.9133], ["O", 0.031, 0.3881, 0.7545], ["O", 0.8401, 0.6656, 0.9603], ["Dy", 0.2054, 0.8055, 0.7919], ["Al", 0.6994, 0.3961, 0.7237], ["O", 0.0239, 0.9897, 0.9607], ["Al", 0.1151, 0.6453, 0.8574], ["O", 0.3915, 0.5205, 0.9029], ["O", 0.1925, 0.8479, 0.6461], ["O", 0.4852, 0.2685, 0.9156], ["Al", 0.8928, 0.5437, 0.8272], ["Al", 0.8759, 0.8525, 0.7347], ["O", 0.7313, 0.6859, 0.9082], ["O", 0.8351, 0.6566, 0.644], ["O", 0.4992, 0.031, 0.6454], ["Al", 0.3995, 0.2693, 0.7279], ["Dy", 0.0691, 0.8962, 0.8427], ["O", 0.2595, 0.6197, 0.8655], ["O", 0.244, 0.8396, 0.705], ["Al", 0.2264, 0.4856, 0.8905], ["O", 0.9918, 0.8139, 0.9142], ["Al", 0.0857, 0.14, 0.7137], ["O", 0.3375, 0.1916, 0.6464], ["Al", 0.8795, 0.3628, 0.7742], ["Al", 0.8548, 0.8313, 0.9353], ["O", 0.8896, 0.2369, 0.9094], ["Al", 0.8238, 0.5041, 0.9477], ["Dy", 0.9898, 0.1233, 0.8837], ["O", 0.1394, 0.2984, 0.6449], ["O", 0.838, 0.1905, 0.962], ["Dy", 0.7055, 0.0258, 0.9283], ["O", 0.8923, 0.2616, 0.8012], ["O", 0.3085, 0.9869, 0.9093], ["O", 0.584, 0.0405, 0.7047], ["O", 0.7978, 0.4729, 0.6935], ["O", 1.0, 0.5255, 0.6452], ["O", 0.7469, 0.295, 0.7471], ["O", 0.1452, 0.3263, 0.7121], ["Al", 0.4916, 0.6886, 0.6582], ["O", 0.3272, 0.1988, 0.9633], ["O", 0.1817, 0.7157, 0.9081], ["Dy", 0.7802, 0.2952, 0.8758], ["O", 0.8622, 0.2496, 0.7028], ["O", 0.7107, 0.7665, 0.7145], ["O", 0.3088, 0.6489, 0.9615], ["O", 0.4926, 0.6442, 0.755], ["O", 0.1441, 0.0905, 0.8601], ["O", 0.4833, 0.5265, 0.6468], ["Dy", 0.3327, 0.2766, 0.8783], ["Al", 0.865, 0.6384, 0.7719], ["O", 0.9065, 0.7111, 0.811], ["O", 0.1342, 0.2355, 0.7957], ["Dy", 0.8477, 0.8266, 0.6706], ["O", 0.5351, 0.8137, 0.907], ["O", 0.7036, 0.3519, 0.642], ["O", 0.5349, 0.2561, 0.7131], ["O", 0.5248, 0.4651, 0.865], ["O", 0.3365, 0.2607, 0.7624], ["O", 0.9659, 0.7994, 0.7096], ["Dy", 0.4871, 0.6552, 0.9394], ["Al", 0.5948, 0.6008, 0.7325], ["O", 0.9719, 0.4512, 0.8563], ["Dy", 0.3251, 0.3526, 0.6721], ["Al", 0.1588, 0.8493, 0.9237], ["Al", 0.7792, 0.7675, 0.8101], ["O", 0.0735, 0.5662, 0.708], ["O", 0.9938, 0.0329, 0.7427], ["Dy", 0.5036, 0.8397, 0.7295], ["Dy", 0.334, 0.0244, 0.6745], ["Al", 0.7262, 0.1451, 0.7278], ["O", 0.8572, 0.9694, 0.9149], ["Al", 0.2683, 0.1846, 0.7979], ["O", 0.2882, 0.5307, 0.7992], ["O", 0.6144, 0.613, 0.8157], ["O", 0.6619, 0.367, 0.9625], ["O", 0.709, 0.5359, 0.7451], ["O", 0.7239, 0.0194, 0.7498]]}, "structure_after_r2scan": {"lattice_angstrom": [[9.567, 5.524, 0.0], [-9.567, 5.524, 0.0], [0.0, 0.0, 46.442]], "sites_fractional": [["Ga", 0.0018, 0.5044, 0.6046], ["Ga", 0.1712, 0.8376, 0.606], ["Ga", 1.0, 0.9973, 0.6003], ["Ga", 0.1639, 0.3312, 0.6047], ["Ga", 0.3352, 0.6689, 0.6003], ["Ga", 0.3341, 0.1709, 0.6063], ["Ga", 0.5, 0.5038, 0.606], ["Ga", 0.6689, 0.8365, 0.6053], ["Ga", 0.4993, 0.0049, 0.6064], ["Ga", 0.6688, 0.336, 0.6022], ["Ga", 0.8346, 0.6669, 0.6039], ["Ga", 0.8327, 0.1665, 0.6021], ["N", 0.1674, 0.6701, 0.5901], ["N", 0.3347, 0.0054, 0.5912], ["N", 0.1683, 0.1683, 0.5901], ["N", 0.3315, 0.4964, 0.5903], ["N", 0.5048, 0.8408, 0.5906], ["N", 0.5004, 0.3378, 0.5915], ["N", 0.667, 0.6681, 0.5912], ["N", 0.831, 0.9991, 0.589], ["N", 0.6662, 0.1669, 0.59], ["N", 0.8365, 0.5034, 0.5893], ["N", 0.0027, 0.8306, 0.5902], ["N", 0.001, 0.3368, 0.5907], ["Ga", 0.1659, 0.6674, 0.5483], ["Ga", 0.3336, 0.0009, 0.5492], ["Ga", 0.1681, 0.1677, 0.5483], ["Ga", 0.3331, 0.4985, 0.5483], ["Ga", 0.5021, 0.8361, 0.5486], ["Ga", 0.4993, 0.334, 0.549], ["Ga", 0.6665, 0.6667, 0.5488], ["Ga", 0.832, 0.9992, 0.5476], ["Ga", 0.6658, 0.1659, 0.5482], ["Ga", 0.8342, 0.5008, 0.548], ["Ga", 0.0008, 0.832, 0.5482], ["Ga", 0.0007, 0.3345, 0.5484], ["N", 0.0, 0.5, 0.5344], ["N", 0.1667, 0.8333, 0.5344], ["N", 0.0, 0.0, 0.5344], ["N", 0.1667, 0.3333, 0.5344], ["N", 0.3333, 0.6667, 0.5344], ["N", 0.3333, 0.1667, 0.5344], ["N", 0.5, 0.5, 0.5344], ["N", 0.6667, 0.8333, 0.5344], ["N", 0.5, 0.0, 0.5344], ["N", 0.6667, 0.3333, 0.5344], ["N", 0.8333, 0.6667, 0.5344], ["N", 0.8333, 0.1667, 0.5344], ["Ga", 0.0, 0.5, 0.4923], ["Ga", 0.1667, 0.8333, 0.4923], ["Ga", 0.0, 0.0, 0.4923], ["Ga", 0.1667, 0.3333, 0.4923], ["Ga", 0.3333, 0.6667, 0.4923], ["Ga", 0.3333, 0.1667, 0.4923], ["Ga", 0.5, 0.5, 0.4923], ["Ga", 0.6667, 0.8333, 0.4923], ["Ga", 0.5, 0.0, 0.4923], ["Ga", 0.6667, 0.3333, 0.4923], ["Ga", 0.8333, 0.6667, 0.4923], ["Ga", 0.8333, 0.1667, 0.4923], ["N", 0.1667, 0.6667, 0.4785], ["N", 0.3333, 1.0, 0.4785], ["N", 0.1667, 0.1667, 0.4785], ["N", 0.3333, 0.5, 0.4785], ["N", 0.5, 0.8333, 0.4785], ["N", 0.5, 0.3333, 0.4785], ["N", 0.6667, 0.6667, 0.4785], ["N", 0.8333, 1.0, 0.4785], ["N", 0.6667, 0.1667, 0.4785], ["N", 0.8333, 0.5, 0.4785], ["N", 0.0, 0.8333, 0.4785], ["N", 1.0, 0.3333, 0.4785], ["Ga", 0.1667, 0.6667, 0.4364], ["Ga", 0.3333, 1.0, 0.4364], ["Ga", 0.1667, 0.1667, 0.4364], ["Ga", 0.3333, 0.5, 0.4364], ["Ga", 0.5, 0.8333, 0.4364], ["Ga", 0.5, 0.3333, 0.4364], ["Ga", 0.6667, 0.6667, 0.4364], ["Ga", 0.8333, 1.0, 0.4364], ["Ga", 0.6667, 0.1667, 0.4364], ["Ga", 0.8333, 0.5, 0.4364], ["Ga", 0.0, 0.8333, 0.4364], ["Ga", 1.0, 0.3333, 0.4364], ["N", 0.0, 0.5, 0.4226], ["N", 0.1667, 0.8333, 0.4226], ["N", 0.0, 0.0, 0.4226], ["N", 0.1667, 0.3333, 0.4226], ["N", 0.3333, 0.6667, 0.4226], ["N", 0.3333, 0.1667, 0.4226], ["N", 0.5, 0.5, 0.4226], ["N", 0.6667, 0.8333, 0.4226], ["N", 0.5, 0.0, 0.4226], ["N", 0.6667, 0.3333, 0.4226], ["N", 0.8333, 0.6667, 0.4226], ["N", 0.8333, 0.1667, 0.4226], ["Ga", 0.0, 0.5, 0.3805], ["Ga", 0.1667, 0.8333, 0.3805], ["Ga", 0.0, 0.0, 0.3805], ["Ga", 0.1667, 0.3333, 0.3805], ["Ga", 0.3333, 0.6667, 0.3805], ["Ga", 0.3333, 0.1667, 0.3805], ["Ga", 0.5, 0.5, 0.3805], ["Ga", 0.6667, 0.8333, 0.3805], ["Ga", 0.5, 0.0, 0.3805], ["Ga", 0.6667, 0.3333, 0.3805], ["Ga", 0.8333, 0.6667, 0.3805], ["Ga", 0.8333, 0.1667, 0.3805], ["N", 0.1667, 0.6667, 0.3667], ["N", 0.3333, 1.0, 0.3667], ["N", 0.1667, 0.1667, 0.3667], ["N", 0.3333, 0.5, 0.3667], ["N", 0.5, 0.8333, 0.3667], ["N", 0.5, 0.3333, 0.3667], ["N", 0.6667, 0.6667, 0.3667], ["N", 0.8333, 1.0, 0.3667], ["N", 0.6667, 0.1667, 0.3667], ["N", 0.8333, 0.5, 0.3667], ["N", 0.0, 0.8333, 0.3667], ["N", 1.0, 0.3333, 0.3667], ["H", 0.3333, 1.0, 0.3447], ["H", 0.1667, 0.1667, 0.3447], ["H", 0.3333, 0.5, 0.3447], ["H", 0.5, 0.8333, 0.3447], ["H", 0.6667, 0.6667, 0.3447], ["H", 0.6667, 0.1667, 0.3447], ["H", 0.8333, 0.5, 0.3447], ["H", 0.0, 0.8333, 0.3447], ["H", 1.0, 0.3333, 0.3447], ["Ga", 0.9982, 0.4984, 0.0019], ["Ga", 0.1631, 0.8272, 0.9977], ["Ga", 0.9999, 0.9957, 0.0], ["Ga", 0.1616, 0.3298, 0.0012], ["Ga", 0.3299, 0.6656, 0.0009], ["Ga", 0.3299, 0.1646, 0.0026], ["Ga", 0.4994, 0.497, 0.0021], ["Ga", 0.6729, 0.8341, 0.9985], ["Ga", 0.5006, 0.0053, 0.9947], ["Ga", 0.6665, 0.3322, 0.002], ["Ga", 0.8327, 0.6674, 0.9998], ["Ga", 0.8342, 0.168, 0.0001], ["N", 0.1644, 0.6649, 0.0144], ["N", 0.3315, 0.9955, 0.0118], ["N", 0.1635, 0.1641, 0.015], ["N", 0.3312, 0.4976, 0.0139], ["N", 0.5025, 0.8368, 0.0109], ["N", 0.4991, 0.3303, 0.0152], ["N", 0.6663, 0.6661, 0.0141], ["N", 0.8352, 0.0004, 0.0134], ["N", 0.6641, 0.1642, 0.0134], ["N", 0.8328, 0.5006, 0.0142], ["N", 0.0005, 0.8301, 0.0138], ["N", 0.9987, 0.3344, 0.015], ["Ga", 0.1663, 0.6669, 0.0561], ["Ga", 0.3335, 0.9982, 0.0548], ["Ga", 0.1657, 0.1661, 0.0564], ["Ga", 0.3327, 0.4996, 0.056], ["Ga", 0.5013, 0.8352, 0.0544], ["Ga", 0.5, 0.333, 0.0567], ["Ga", 0.6673, 0.6674, 0.0559], ["Ga", 0.8338, 0.0, 0.0555], ["Ga", 0.6656, 0.1653, 0.0554], ["Ga", 0.8334, 0.5007, 0.0562], ["Ga", 0.0007, 0.833, 0.0556], ["Ga", 0.9997, 0.3333, 0.0565], ["N", 0.0, 0.5, 0.0697], ["N", 0.1667, 0.8333, 0.0697], ["N", 0.0, 0.0, 0.0697], ["N", 0.1667, 0.3333, 0.0697], ["N", 0.3333, 0.6667, 0.0697], ["N", 0.3333, 0.1667, 0.0697], ["N", 0.5, 0.5, 0.0697], ["N", 0.6667, 0.8333, 0.0697], ["N", 0.5, 0.0, 0.0697], ["N", 0.6667, 0.3333, 0.0697], ["N", 0.8333, 0.6667, 0.0697], ["N", 0.8333, 0.1667, 0.0697], ["Ga", 0.0, 0.5, 0.1118], ["Ga", 0.1667, 0.8333, 0.1118], ["Ga", 0.0, 0.0, 0.1118], ["Ga", 0.1667, 0.3333, 0.1118], ["Ga", 0.3333, 0.6667, 0.1118], ["Ga", 0.3333, 0.1667, 0.1118], ["Ga", 0.5, 0.5, 0.1118], ["Ga", 0.6667, 0.8333, 0.1118], ["Ga", 0.5, 0.0, 0.1118], ["Ga", 0.6667, 0.3333, 0.1118], ["Ga", 0.8333, 0.6667, 0.1118], ["Ga", 0.8333, 0.1667, 0.1118], ["N", 0.1667, 0.6667, 0.1256], ["N", 0.3333, 1.0, 0.1256], ["N", 0.1667, 0.1667, 0.1256], ["N", 0.3333, 0.5, 0.1256], ["N", 0.5, 0.8333, 0.1256], ["N", 0.5, 0.3333, 0.1256], ["N", 0.6667, 0.6667, 0.1256], ["N", 0.8333, 1.0, 0.1256], ["N", 0.6667, 0.1667, 0.1256], ["N", 0.8333, 0.5, 0.1256], ["N", 0.0, 0.8333, 0.1256], ["N", 1.0, 0.3333, 0.1256], ["Ga", 0.1667, 0.6667, 0.1678], ["Ga", 0.3333, 1.0, 0.1678], ["Ga", 0.1667, 0.1667, 0.1678], ["Ga", 0.3333, 0.5, 0.1678], ["Ga", 0.5, 0.8333, 0.1678], ["Ga", 0.5, 0.3333, 0.1678], ["Ga", 0.6667, 0.6667, 0.1678], ["Ga", 0.8333, 1.0, 0.1678], ["Ga", 0.6667, 0.1667, 0.1678], ["Ga", 0.8333, 0.5, 0.1678], ["Ga", 0.0, 0.8333, 0.1678], ["Ga", 1.0, 0.3333, 0.1678], ["N", 0.0, 0.5, 0.1816], ["N", 0.1667, 0.8333, 0.1816], ["N", 0.0, 0.0, 0.1816], ["N", 0.1667, 0.3333, 0.1816], ["N", 0.3333, 0.6667, 0.1816], ["N", 0.3333, 0.1667, 0.1816], ["N", 0.5, 0.5, 0.1816], ["N", 0.6667, 0.8333, 0.1816], ["N", 0.5, 0.0, 0.1816], ["N", 0.6667, 0.3333, 0.1816], ["N", 0.8333, 0.6667, 0.1816], ["N", 0.8333, 0.1667, 0.1816], ["Ga", 0.0, 0.5, 0.2237], ["Ga", 0.1667, 0.8333, 0.2237], ["Ga", 0.0, 0.0, 0.2237], ["Ga", 0.1667, 0.3333, 0.2237], ["Ga", 0.3333, 0.6667, 0.2237], ["Ga", 0.3333, 0.1667, 0.2237], ["Ga", 0.5, 0.5, 0.2237], ["Ga", 0.6667, 0.8333, 0.2237], ["Ga", 0.5, 0.0, 0.2237], ["Ga", 0.6667, 0.3333, 0.2237], ["Ga", 0.8333, 0.6667, 0.2237], ["Ga", 0.8333, 0.1667, 0.2237], ["N", 0.1667, 0.6667, 0.2375], ["N", 0.3333, 1.0, 0.2375], ["N", 0.1667, 0.1667, 0.2375], ["N", 0.3333, 0.5, 0.2375], ["N", 0.5, 0.8333, 0.2375], ["N", 0.5, 0.3333, 0.2375], ["N", 0.6667, 0.6667, 0.2375], ["N", 0.8333, 1.0, 0.2375], ["N", 0.6667, 0.1667, 0.2375], ["N", 0.8333, 0.5, 0.2375], ["N", 0.0, 0.8333, 0.2375], ["N", 1.0, 0.3333, 0.2375], ["H", 0.3333, 1.0, 0.2594], ["H", 0.1667, 0.1667, 0.2594], ["H", 0.3333, 0.5, 0.2594], ["H", 0.5, 0.8333, 0.2594], ["H", 0.6667, 0.6667, 0.2594], ["H", 0.6667, 0.1667, 0.2594], ["H", 0.8333, 0.5, 0.2594], ["H", 0.0, 0.8333, 0.2594], ["H", 1.0, 0.3333, 0.2594], ["O", 0.7386, 0.8975, 0.8038], ["Dy", 0.2049, 0.6765, 0.6695], ["Al", 0.8372, 0.5041, 0.6573], ["O", 0.6589, 0.8106, 0.646], ["Al", 0.982, 0.1378, 0.6549], ["Al", 0.1577, 0.1572, 0.9487], ["O", 0.3492, 0.6725, 0.639], ["O", 0.4222, 0.6893, 0.692], ["O", 0.4114, 0.2773, 0.8222], ["Al", 0.9905, 0.3145, 0.9406], ["Dy", 0.1071, 0.3886, 0.8246], ["O", 0.238, 0.8286, 0.8462], ["O", 0.9681, 0.6662, 0.8627], ["O", 0.8412, 0.1543, 0.642], ["O", 0.5185, 0.0385, 0.9549], ["O", 0.5496, 0.823, 0.8461], ["O", 0.8355, 0.4878, 0.9103], ["O", 0.8233, 0.8421, 0.848], ["O", 0.4977, 0.4836, 0.9623], ["Al", 0.1596, 0.6189, 0.9412], ["Al", 0.4777, 0.1012, 0.922], ["O", 0.8243, 0.7689, 0.7693], ["Dy", 0.6986, 0.188, 0.6686], ["Al", 0.0768, 0.7237, 0.7203], ["O", 0.1614, 0.7842, 0.959], ["O", 0.8508, 0.4764, 0.7883], ["O", 0.9637, 0.0549, 0.688], ["Dy", 0.3998, 0.853, 0.8796], ["Dy", 0.5868, 0.6659, 0.8745], ["O", 0.8146, 0.1049, 0.8553], ["Dy", 0.2709, 0.4153, 0.7602], ["O", 0.4013, 0.8167, 0.7717], ["O", 0.7223, 0.4142, 0.8397], ["O", 0.1688, 0.3363, 0.8668], ["Al", 0.5716, 0.4285, 0.8312], ["O", 0.0456, 0.7094, 0.7574], ["Al", 0.7309, 0.9393, 0.8408], ["O", 0.1159, 0.2839, 0.9628], ["O", 0.6963, 0.8266, 0.9588], ["O", 0.9816, 0.4899, 0.9601], ["Al", 0.0296, 0.3874, 0.7164], ["O", 0.9747, 0.9881, 0.6389], ["Dy", 0.9104, 0.0787, 0.7811], ["Dy", 0.4858, 0.7118, 0.7996], ["Al", 0.4949, 0.3357, 0.9488], ["O", 0.0894, 0.6047, 0.8165], ["O", 0.1284, 0.4629, 0.9217], ["Al", 0.8753, 0.65, 0.8949], ["O", 0.5901, 0.0871, 0.8967], ["O", 0.1958, 0.9902, 0.801], ["O", 0.2573, 0.1534, 0.7044], ["O", 0.4559, 0.4359, 0.7164], ["O", 0.1745, 0.1919, 0.9131], ["O", 0.0434, 0.3905, 0.7544], ["O", 0.8411, 0.6634, 0.9598], ["Dy", 0.2145, 0.8003, 0.7914], ["Al", 0.7009, 0.3805, 0.7239], ["O", 0.0253, 0.9872, 0.9607], ["Al", 0.1208, 0.6392, 0.8555], ["O", 0.394, 0.5164, 0.903], ["O", 0.1962, 0.8482, 0.6455], ["O", 0.4877, 0.2645, 0.9156], ["Al", 0.8956, 0.5327, 0.8267], ["Al", 0.8776, 0.8455, 0.735], ["O", 0.7371, 0.68, 0.9073], ["O", 0.8345, 0.6543, 0.6445], ["O", 0.5052, 0.0373, 0.6457], ["Al", 0.4028, 0.2596, 0.7278], ["Dy", 0.0745, 0.8887, 0.8418], ["O", 0.2621, 0.614, 0.8656], ["O", 0.2399, 0.8367, 0.7038], ["Al", 0.2287, 0.4797, 0.8905], ["O", 0.9974, 0.8087, 0.9137], ["Al", 0.0905, 0.1345, 0.7142], ["O", 0.3356, 0.1891, 0.6461], ["Al", 0.888, 0.3555, 0.7737], ["Al", 0.8578, 0.8241, 0.9345], ["O", 0.8938, 0.2301, 0.9087], ["Al", 0.8257, 0.5015, 0.9473], ["Dy", 0.9926, 0.1154, 0.883], ["O", 0.1381, 0.2962, 0.6453], ["O", 0.84, 0.1881, 0.9614], ["Dy", 0.7094, 0.0202, 0.9277], ["O", 0.9001, 0.2524, 0.8002], ["O", 0.3137, 0.9857, 0.9082], ["O", 0.5995, 0.0323, 0.7048], ["O", 0.7901, 0.4411, 0.6919], ["O", 0.0013, 0.5277, 0.6446], ["O", 0.7562, 0.2841, 0.7465], ["O", 0.1536, 0.3222, 0.7122], ["Al", 0.4906, 0.6838, 0.6584], ["O", 0.3284, 0.1963, 0.9632], ["O", 0.1932, 0.7167, 0.9087], ["Dy", 0.7844, 0.287, 0.8751], ["O", 0.8763, 0.2435, 0.7025], ["O", 0.7094, 0.7598, 0.7151], ["O", 0.3086, 0.6445, 0.9616], ["O", 0.4967, 0.6306, 0.7555], ["O", 0.146, 0.083, 0.8592], ["O", 0.48, 0.5216, 0.6464], ["Dy", 0.3333, 0.267, 0.8782], ["Al", 0.8699, 0.6305, 0.772], ["O", 0.9065, 0.6992, 0.8108], ["O", 0.1413, 0.2292, 0.7957], ["Dy", 0.8461, 0.825, 0.6709], ["O", 0.5401, 0.8086, 0.9065], ["O", 0.7035, 0.3524, 0.6406], ["O", 0.5353, 0.2404, 0.7134], ["O", 0.5253, 0.4561, 0.8651], ["O", 0.3416, 0.2523, 0.7624], ["O", 0.9606, 0.7868, 0.7094], ["Dy", 0.4865, 0.6522, 0.9395], ["Al", 0.5997, 0.59, 0.7327], ["O", 0.9745, 0.4435, 0.8546], ["Dy", 0.3254, 0.3485, 0.6726], ["Al", 0.1659, 0.8484, 0.9234], ["Al", 0.7804, 0.7563, 0.8104], ["O", 0.0728, 0.5619, 0.7076], ["O", 0.0018, 0.0245, 0.743], ["Dy", 0.5195, 0.832, 0.7298], ["Dy", 0.3349, 0.0228, 0.6743], ["Al", 0.7424, 0.1359, 0.7273], ["O", 0.8598, 0.9619, 0.9144], ["Al", 0.2732, 0.1767, 0.798], ["O", 0.2928, 0.5234, 0.7995], ["O", 0.6157, 0.6022, 0.8159], ["O", 0.6642, 0.3649, 0.9622], ["O", 0.7162, 0.5265, 0.7441], ["O", 0.7401, 0.0109, 0.7495]]}, "definitions": "The barrier for holes is the channel's valence edge less the insulator's, and that for electrons is the insulator's conduction edge less the channel's. By our own rule, the glass's valence edge passes over one filled level for every 20 anions, which in oxides usually puts it 0.2 to 0.7 eV under the highest, and with nitrogen can put it further. Its conduction edge passes over up to as many empty levels that are spread over fewer than ten atoms.", "run_times": ["r²SCAN and HSE06 on the channel's crystal in our DFT code (4 atoms): 11 s on 16 vCPUs (Intel Xeon).", "melt, quench and vibrations of the glass with PET-MAD, 6 runs (110 atoms): 1,160 to 1,350 s each on 4 vCPUs (Intel Xeon).", "r²SCAN relaxation of the glass in our DFT code, 6 runs (110 atoms): 170 to 516 s each on 16 vCPUs (Intel Xeon).", "levels of the glass in our DFT code, once with HSE06 and twice with dielectric-dependent PBE0, 6 runs (110 atoms): 285 to 752 s each on 16 vCPUs (Intel Xeon).", "melt and quench of the insulator on the channel with PET-MAD, 10 runs (297 atoms): 552 to 1,743 s each on 16 vCPUs (AMD EPYC, Intel Xeon).", "r²SCAN relaxation of the stack in our DFT code, 10 runs (387 atoms): 544 to 1,242 s each on 16 vCPUs (Intel Xeon)."]}